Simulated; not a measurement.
{"subject": "Segregation of Ta in place of Al to the Σ3 (112)[1-10] symmetric tilt boundary of NiAl (CsCl type)", "series": ["Guests in place of Al at the Σ3 (112)[1-10] symmetric tilt boundary of NiAl (CsCl type), in which the guest changes", "Ta in place of Al at the grain boundaries of NiAl (CsCl type), in which the boundary changes"], "method": "Plane-wave PAW r²SCAN, at a cutoff of 480 eV, with no spin–orbit coupling, zero-point energy or entropy. The periodic cell has 176 sites and one guest for every 0.80 nm² of the boundary, 9.5 Å from its images. Its size is fixed, and its second boundary, whose atoms are held, is 13.0 Å away. The learned potential PET-MAD proposed forms at the boundary from 33 starts. r²SCAN relaxed 4 of those forms, mostly the likeliest to be lowest. The perfect crystal, in a cell of 128 sites, was searched likewise. Throughout, the perfect crystal included, the guest replaces one Al atom. It may prefer another sort of site, which isn't compared here. A guest beside a vacancy wasn't tried, and a large one may lie lower there. Relaxations ran to 0.015 eV/Å, looser than the program's default, on 5 k-points with a Gaussian smearing of 0.25 eV. Each energy is a single point on 29 k-points, at a smearing of 0.15 eV, with a search for lower electronic states, extrapolated to no smearing. In those the program solves a few k-points and interpolates to the rest, which isn't its default, and the search's trials take a coarser mesh. The other cells' meshes are about as dense. The other methods are such single points on r²SCAN's lowest structures, scaled to their own volume of NiAl: PBEsol (360 eV, lengths × 0.9993) and RPBE (360 eV, lengths × 1.0186). Neighbours are an element's atoms up to 1.25 times as far as its nearest. A Bader charge is left out where the program warned that the basins are ill-defined. A segregation energy is a form's energy less that of the guest's lowest form in the perfect crystal, so a negative one means that the boundary binds it. Whether the guest would dissolve or precipitate isn't tested.", "known_errors": "In our tests on 6 cases in conducting compounds, twice the area moved the lowest segregation energy by 0.03 eV on average (3% of the mean size, and at most 0.05 eV), and the change in the work of separation by 0.02 eV on average (2% of the mean size, and at most 0.03 eV). Harder searches on other potentials found a form over 0.05 eV lower, in the bulk or at the boundary, in 1 of 20 random cases, and on the faces in 1 of 20. The wider cells were of NiAl, RuAl and TiN, the searches were in those, ZrN and TaN, and neither had a silicide or an antisite.", "lab_check": "Too few measurements could be compared to pass or fail our segregation energies in conducting compounds. Against the only one, a loosely measured free energy in NiAl, r²SCAN bound the guest too strongly, by 438% of the measured size.", "clean_boundary": {"method": "r²SCAN", "crystal": "CsCl type", "sigma": 3, "disorientation_deg": 60.0, "energy_J_m2": 0.427, "excess_volume_A": 0.12, "work_of_separation_J_m2": 3.9, "roomiest_hole_radius_A": 1.81, "roomiest_hole_radius_in_the_bulk_A": 1.6, "repeat_in_coincidence_cells": 1, "found_by": "A search of 1,011 trials on interatomic potentials, ranked by the learned PET-MAD, varied the grains' slide, the boundary's number of atoms and its repeat, at the crystal's composition. r²SCAN relaxed the lowest candidates, and this is the lowest of those that ended soundly, or the simplest that ties with it."}, "in_the_perfect_crystal": [{"form": "in place of Al", "r²SCAN": {"site_without_the_guest": {"neighbours": "8 Ni at a mean 2.48 Å and 6 Al at a mean 2.86 Å", "Voronoi_volume_A3": 11.7}, "guest_to_neighbours_A": {"Ni": [2.51, 2.51, 2.51, 2.51, 2.51, 2.51, 2.51, 2.51], "Al": [2.9, 2.9, 2.9, 2.9, 2.9, 2.9]}, "guest_Voronoi_volume_A3": 12.2, "largest_move_of_the_host_A": 0.04, "guest_Bader_charge_e": 1.15}}], "at_the_boundary": [{"form": "in place of Al, 2.4 Å from the plane (the tightest site)", "such_places_per_nm2": 9.96, "r²SCAN": {"site_without_the_guest": {"neighbours": "8 Ni at a mean 2.48 Å and 6 Al at a mean 2.86 Å", "Voronoi_volume_A3": 11.7}, "guest_to_neighbours_A": {"Ni": [2.47, 2.47, 2.5, 2.51, 2.53, 2.53, 2.53, 2.53], "Al": [2.87, 2.87, 2.91, 2.91, 2.92, 2.92]}, "guest_Voronoi_volume_A3": 12.1, "largest_move_of_the_host_A": 0.07, "segregation_energy_eV": -0.07}}, {"form": "in place of Al, on the plane (the roomiest site)", "such_places_per_nm2": 4.98, "r²SCAN": {"site_without_the_guest": {"neighbours": "8 Ni at a mean 2.51 Å and 6 Al at a mean 2.91 Å", "Voronoi_volume_A3": 12.3}, "guest_to_neighbours_A": {"Ni": [2.49, 2.5, 2.54, 2.54, 2.54, 2.55, 2.55, 2.55], "Al": [2.92, 2.92, 2.92, 2.92, 2.95, 2.95]}, "guest_Voronoi_volume_A3": 12.6, "largest_move_of_the_host_A": 0.08, "guest_Bader_charge_e": 1.15, "segregation_energy_eV": -0.05}}, {"form": "in place of Al, 1.3 Å from the plane", "such_places_per_nm2": 9.96, "r²SCAN": {"site_without_the_guest": {"neighbours": "7 Ni at a mean 2.48 Å and 6 Al at a mean 2.82 Å", "Voronoi_volume_A3": 12.1}, "guest_to_neighbours_A": {"Ni": [2.49, 2.5, 2.51, 2.51, 2.53, 2.55, 2.55], "Al": [2.63, 2.89, 2.89, 2.92, 2.92, 2.94]}, "guest_Voronoi_volume_A3": 12.7, "largest_move_of_the_host_A": 0.15, "segregation_energy_eV": -0.04}}, {"form": "in place of Al, 3.6 Å from the plane", "such_places_per_nm2": 9.96, "r²SCAN": {"site_without_the_guest": {"neighbours": "8 Ni at a mean 2.48 Å and 6 Al at a mean 2.86 Å", "Voronoi_volume_A3": 11.7}, "guest_to_neighbours_A": {"Ni": [2.48, 2.49, 2.5, 2.5, 2.51, 2.52, 2.52, 2.52], "Al": [2.86, 2.89, 2.89, 2.9, 2.9, 2.92]}, "guest_Voronoi_volume_A3": 12.1, "largest_move_of_the_host_A": 0.07, "segregation_energy_eV": 0.0}}], "lowest_form": {"segregation_energy_eV": {"r²SCAN": -0.07, "PBEsol": -0.06, "RPBE": -0.06}, "agreement": "The methods agree on the sign. In r²SCAN, PBEsol and RPBE the boundary binds the guest. They span 0.01 eV, or 14% of the largest."}, "cohesion": {"method": "The cell is parted at a weak cut, though not the weakest, by 13 Å of vacuum, with a dipole correction, and relaxed. The change in the work of separation is the guest's energy on the faces less that in its lowest form at the boundary (Rice and Wang's measure), so a positive one strengthens it and a negative one embrittles it. This is ideal brittle parting, with no plasticity, and it matters only as far as the guest gathers there. r²SCAN relaxed 2 of the potential's forms on the faces.", "lab_check": "Too few measurements could be compared to pass or fail our changes to cohesion in conducting compounds. r²SCAN had the right sign for 0 of 2 guests that mechanical tests find to strengthen NiAl's boundaries, or for 2 of 2 with the guest left where the cut finds it. No other compound was checked.", "with_the_guest_in_its_lowest_form_on_or_just_under_either_face": {"form": "in place of Al, 0.9 Å beneath the outermost plane of a face that ends in Al and Ni, though open to the vacuum", "r²SCAN": {"site_without_the_guest": {"neighbours": "7 Ni at a mean 2.48 Å and 5 Al at a mean 2.88 Å"}, "guest_to_neighbours_A": {"Ni": [2.43, 2.43, 2.49, 2.52, 2.61, 2.62, 2.62], "Al": [2.81, 2.81, 2.98, 2.98, 3.07]}, "largest_move_of_the_host_A": 0.12, "guest_Bader_charge_e": 1.11, "change_in_work_function_eV": 0.11, "segregation_energy_eV": -0.39}, "change_in_work_of_separation_eV_per_guest": {"r²SCAN": -0.32, "PBEsol": -0.26, "RPBE": -0.21}, "at_this_coverage": {"r²SCAN": {"J_m2": -0.06, "percent_of_the_clean_work": -1.6}}, "agreement": "The methods agree on the sign. In r²SCAN, PBEsol and RPBE it lowers the work of this parting, which may not be the easiest. They span 0.11 eV, or 34% of the largest."}, "with_the_guest_left_where_that_cut_finds_it": "the same form"}, "structure": {"about": "The lowest form at the boundary, relaxed in r²SCAN, in Å, from the guest outwards. The boundary is normal to z.", "cell": [[8.1, 4.96, 0.0], [-8.1, 4.96, 0.0], [0.0, 0.0, 25.951]], "atoms": "Ta 0.00 0.00 0.00; Ni 2.06 -0.80 1.11; Ni -2.06 -0.80 1.11; Ni 0.00 -2.50 -0.01; Ni 0.00 2.51 0.01; Ni 0.00 -0.82 -2.39; Ni -2.05 0.81 -1.23; Ni 2.05 0.82 -1.23; Ni 0.00 0.82 2.39; Al 2.06 1.68 1.07; Al -2.06 1.69 1.07; Al -2.05 -1.66 -1.23; Al 2.05 -1.67 -1.23; Al 0.00 -1.69 2.38; Al 0.00 1.67 -2.40; Al 2.03 -3.30 1.05; Al -2.03 -3.30 1.05; Al 0.00 3.30 2.37; Al 4.06 0.00 -0.04; Al -4.06 0.00 -0.04; Al -2.03 3.31 -1.21; Al 2.03 3.31 -1.22; Al 0.00 -3.30 -2.39; Al -2.03 0.00 -3.57; Al 2.03 0.00 -3.57; Ni 2.02 -0.81 3.62; Ni -2.02 -0.81 3.62; Al 2.04 1.63 3.68; Al -2.04 1.63 3.68; Ni 4.04 -2.46 -0.01; Ni -4.05 -2.46 -0.01; Al 0.00 -0.03 4.76; Ni 4.07 0.80 2.36; Ni -4.07 0.80 2.36; Ni 2.03 2.48 -3.55; Ni -2.03 2.48 -3.55; Ni 0.00 -4.16 2.36; Ni 0.00 4.14 -2.40; Ni 2.03 -2.49 -3.56; Ni 4.06 -0.83 -2.40; Ni -2.03 -2.49 -3.56; Ni -4.06 -0.82 -2.40; Ni 0.00 0.85 -4.76; Al 0.00 -4.96 -0.04; Al -4.06 1.66 -2.39; Al 4.06 1.66 -2.39; Al 4.07 -1.68 2.37; Al -4.07 -1.68 2.37; Al 0.00 -1.64 -4.73; Ni 0.00 2.46 4.71; Ni 0.00 -2.50 4.71; Al 2.02 -3.33 3.66; Al -2.03 -3.33 3.66; Al 0.00 3.32 -4.72; Ni -6.08 -0.78 1.10; Ni 6.08 -0.77 1.10; Al 4.05 -0.03 4.74; Al -4.05 -0.03 4.74; Ni 6.08 0.80 -1.24; Ni -6.08 0.80 -1.24; Ni 0.00 -4.12 -4.75; Ni 2.03 -0.82 -5.90; Ni -2.03 -0.82 -5.90; Ni 4.05 0.84 -4.76; Ni -4.05 0.84 -4.76; Ni 2.03 0.78 5.95; Ni -2.03 0.78 5.95; Al 4.05 -1.65 -4.73; Al -4.05 -1.65 -4.73; Al -2.02 1.66 -5.91; Al 2.02 1.66 -5.91; Al 2.02 -1.68 5.92; Al -2.02 -1.68 5.92; Ni 4.05 2.46 4.73; Ni -4.06 2.46 4.73; Al 0.00 4.94 4.75; Al 6.08 0.00 -3.57; Al -6.08 0.00 -3.57; Al 2.03 -3.31 -5.91; Al -2.03 -3.31 -5.91; Al 2.03 3.28 5.92; Al -2.03 3.28 5.92; Al 0.00 -0.01 -7.07; Ni 6.08 -0.83 3.62; Ni -6.08 -0.83 3.62; Ni 0.00 -0.86 7.10; Al 0.00 1.63 7.09; Ni 0.00 -2.47 -7.05; Ni 0.00 2.49 -7.05; Al 0.00 -3.33 7.08; Al 4.05 -0.01 -7.07; Al -4.05 -0.01 -7.07; Ni 0.00 4.10 7.09; Ni -4.05 -0.86 7.09; Ni 4.05 -0.86 7.09; Al 4.05 1.62 7.09; Al -4.05 1.62 7.09; Ni -4.05 -2.47 -7.05; Ni 4.05 -2.47 -7.05; Ni 6.08 -0.82 -5.90; Ni -6.08 -0.82 -5.90; Al 2.03 -0.03 8.27; Al -2.03 -0.03 8.27; Ni 6.07 0.79 5.94; Ni -6.08 0.79 5.94; Ni 2.03 0.80 -8.27; Ni -2.03 0.80 -8.27; Al 0.00 4.95 -7.07; Al 2.02 -1.67 -8.25; Al -2.02 -1.67 -8.25; Ni -2.03 2.44 8.24; Ni 2.03 2.44 8.24; Ni -2.02 -2.52 8.24; Ni 2.02 -2.52 8.24; Al 2.02 3.29 -8.25; Al -2.02 3.29 -8.25; Ni 0.00 -0.88 -9.37; Al 0.00 1.63 -9.32; Ni 0.00 0.82 9.45; Al 0.00 -1.67 9.42; Al 0.00 -3.33 -9.32; Al 0.00 3.29 9.42; Ni 0.00 4.08 -9.37; Ni 4.05 -0.88 -9.37; Ni -4.05 -0.88 -9.37; Al 6.08 -0.03 8.27; Al -6.08 -0.03 8.27; Al 4.05 1.63 -9.32; Al -4.05 1.63 -9.32; Ni 6.07 0.80 -8.27; Ni -6.07 0.80 -8.27; Ni 4.05 0.82 9.45; Ni -4.05 0.82 9.45; Ni 0.00 -4.14 9.45; Al 4.05 -1.67 9.42; Al -4.05 -1.67 9.42; Al -2.03 -0.01 -10.63; Al 2.03 -0.01 -10.63; Ni 2.03 -0.84 10.60; Ni -2.03 -0.84 10.60; Al -2.03 1.63 10.61; Al 2.03 1.63 10.61; Ni -2.03 2.47 -10.63; Ni 2.03 2.47 -10.63; Ni 2.02 -2.49 -10.63; Ni -2.03 -2.49 -10.63; Al 2.02 -3.33 10.61; Al -2.03 -3.33 10.61; Al 0.00 -0.02 11.77; Ni 0.00 -0.88 -11.89; Ni 0.00 2.47 11.75; Ni 0.00 -2.49 11.75; Al 0.00 1.63 -11.93; Al 6.07 -0.01 -10.63; Al -6.07 -0.01 -10.63; Ni 6.07 -0.84 10.60; Ni -6.08 -0.84 10.60; Al 0.00 -3.33 -11.93; Al 4.05 -0.02 11.77; Al -4.05 -0.02 11.77; Ni 0.00 4.08 -11.89; Ni 4.05 -0.88 -11.89; Ni -4.05 -0.88 -11.89; Ni -4.05 2.47 11.75; Ni 4.05 2.47 11.75; Al 4.05 1.63 -11.93; Al -4.05 1.63 -11.93; Al 0.00 4.94 11.77; Ni 2.03 0.80 12.97; Ni -2.03 0.80 12.97; Al 2.02 -1.67 12.94; Al -2.03 -1.67 12.94; Al 2.03 3.29 12.94; Al -2.02 3.29 12.94; Ni -6.07 0.80 12.97; Ni 6.08 0.80 12.97"}, "run_times": ["relaxations with the learned potential PET-MAD, which propose the guest's sites, 3 runs (128 to 176 atoms): 55 to 264 s each on 16 vCPUs (AMD EPYC).", "r²SCAN relaxation, 9 runs (128 to 176 atoms): 86 to 403 s each on 8 vCPUs (AMD EPYC).", "r²SCAN single point, with a search for lower electronic states, in the DFT code, 8 runs (128 to 176 atoms): 30 to 73 s each on one H200.", "PBEsol stresses of the perfect crystal, for its lattice, in the DFT code (2 atoms): 5 s on 16 vCPUs (AMD EPYC).", "PBEsol single point, with a search for lower electronic states, in the DFT code, 2 runs (128 to 176 atoms): 27 to 32 s each on one H200.", "PBEsol single point, with a search for lower electronic states, in the DFT code, 3 runs (128 to 176 atoms): 56 to 456 s each on 16 vCPUs (AMD EPYC).", "RPBE stresses of the perfect crystal, for its lattice, in the DFT code (2 atoms): 7 s on 16 vCPUs (AMD EPYC).", "RPBE single point, with a search for lower electronic states, in the DFT code, 2 runs (128 to 176 atoms): 19 to 34 s each on one H100.", "RPBE single point, with a search for lower electronic states, in the DFT code, 3 runs (128 to 176 atoms): 88 to 394 s each on 16 vCPUs (AMD EPYC).", "r²SCAN single point, with a search for lower electronic states, in the DFT code (176 atoms): 47 s on one H100.", "PBEsol single point, with a search for lower electronic states, in the DFT code (176 atoms): 27 s on one H100.", "RPBE single point, with a search for lower electronic states, in the DFT code (176 atoms): 20 s on one H200.", "r²SCAN relaxation, 3 runs (176 atoms): 12 to 15 s each on one H200."]}